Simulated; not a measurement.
{"formula": "CdSiSb2", "space_group": "I-42d", "property": "second-order optical susceptibility", "method": {"name": "r²SCAN perturbation theory to third order, for the electrons at low frequency with the ions held, on the structure from r²SCAN+rVV10", "program": "The DFT code, with our own scripts for the figures over directions", "known_error": "The error of these figures isn't known, since our tests against measurement counted no such run."}, "notes": ["The response has local fields but no excitons, and keeps r²SCAN's own gap, which is about 0.7 eV on its k-mesh, though a mesh can miss the band edges.", "A direction in square brackets is a lattice vector's.", "The values leave out spin–orbit coupling.", "The remaining notes are on the crystal's structure and ground state.", "Without spin–orbit coupling, a narrow gap in r²SCAN+rVV10 of a compound of Sb, Te, Hg or Tl can be too wide as well as too narrow.", "With spin–orbit coupling a gap in r²SCAN+rVV10 is usually too narrow, so it needn't be nearer the real one than the gap without."], "caution": "Some of these results are doubtful; see the notes after them.", "values": {"powder_d_pm_per_V": null, "largest_d_with_pump_and_harmonic_polarised_alike_pm_per_V": null}, "structure": {"cell": {"a": 6.318, "c": 11.984}, "sites": [["Cd", "4a", 0, 0, 0], ["Si", "4b", 0, 0, 0.5], ["Sb", "8d", 0.2788, 0.25, 0.125]], "relaxed_in": "r²SCAN+rVV10", "starting_structure": "a calculated one from the Alexandria database"}, "ground_state": {"method": "r²SCAN+rVV10", "program": "dft", "energy_above_hull_meV_per_atom": 79, "magnetic_order": "none"}, "notes_on_the_results": {"notes": ["This run failed a check, so its figures are only in these notes, as calculated, and aren't given as values. In r²SCAN+rVV10 the least direct gap is only 0.65 eV, under our limit of 0.7 eV, below which a response of third order depends strongly on the gap, and may not be converged.", "d = χ⁽²⁾/2 in pm/V, with x, y and z along a, b and c: d₁₄ = +311, and symmetry gives the rest.", "Kurtz and Perry's root mean square over orientations, as for a powder, is 263 pm/V. With the pump and its harmonic polarised alike, d reaches 359 pm/V, along [221].", "The electrons' refractive index at low frequency is 3.806 for light polarised across c and 3.856 along it. Miller's ratio, the powder's d over the cube of the mean susceptibility of 13.6, is 0.104 pm/V. The run bounds its own numerical error at 0.53 pm/V in an entry of d."]}, "run_times": {"this_property": ["r²SCAN DFPT Raman tensors and χ⁽²⁾ with their ground state (8 atoms, 4×4×4 k-mesh, 9×9×9 k-mesh for the density and further k-points of its own for the field's response): 18 min on 16 vCPUs (AMD EPYC)."]}}